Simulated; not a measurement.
{"formula": "ScRu2GaC", "space_group": "Cmcm", "property": "plasma frequency and Fermi velocity", "method": {"name": "r²SCAN", "program": "The DFT code and BoltzTraP2 26.3.1", "known_error": "In our tests on 28 metals, its plasma frequencies missed the measured ones by 13% in the median and were mostly too high, most of all in the magnets Fe and FeSn, at 1.7 and 2.6 times the measured."}, "notes": ["BoltzTraP2 interpolated the bands from 264 irreducible k-points. The sums over the Fermi surface are at 300 K, without spin–orbit coupling. The plasma frequency is Drude's, unscreened. All electrons are taken to have one mean free path λ, which isn't calculated. Correlations that make electrons heavier are left out."], "values": {"plasma_frequency_eV": 3.58, "rms_fermi_velocity_1e5_m_per_s": 4.08, "resistivity_times_mean_free_path_1e-16_ohm_m2": 16.3, "lowest_plasma_frequency_eV": 3.46, "highest_plasma_frequency_eV": 3.74, "resistivity_times_mean_free_path_along_best_axis_1e-16_ohm_m2": 15.5, "resistivity_times_mean_free_path_along_worst_axis_1e-16_ohm_m2": 16.9}, "structure": {"cell": {"a": 3.096, "b": 12.164, "c": 7.496}, "sites": [["Sc", "4c", 0, 0.475, 0.25], ["Ru", "8f", 0, 0.1478, 0.0436], ["Ga", "4c", 0, 0.757, 0.25], ["C", "4a", 0, 0, 0]], "relaxed_in": "r²SCAN", "starting_structure": "a calculated one from the Alexandria database"}, "ground_state": {"method": "r²SCAN", "program": "dft", "energy_above_hull_meV_per_atom": 42, "magnetic_order": "none"}, "notes_on_the_results": {"notes": ["The plasma frequency is 3.74 eV along b, 3.54 along a and 3.46 along c, with a root mean square of 3.58. On their own k-mesh, these sums have 0.42 states per eV and atom at the Fermi level.", "The resistivity times λ is 15.5 × 10⁻¹⁶ Ω m² along b, 16.5 along a and 16.9 along c, with a harmonic mean of 16.3."]}, "run_times": {"this_property": ["r²SCAN single point with band energies, 3 runs (10 atoms, 320 k-points): from 8 s (bands at 102 k-points) to 13 s (bands at 320 k-points) on 16 vCPUs (AMD EPYC), summing to 33 s.", "BoltzTraP2, band interpolation and Boltzmann transport, 2 runs (10 atoms): 3 s (6 bands, 102 irreducible k-points) and 5 s (7 bands, 264 irreducible k-points) on 4 vCPUs (AMD EPYC).", "Together these used 9.3 vCPU-minutes."]}}